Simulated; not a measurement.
{"step": "Ru(CH2CHCHCH2)* + O* → Ru(CH2CHCCH2)* + OH*", "face": "Ru(10-15)", "about": "Part of a network of reactions for the thermal atomic layer deposition of Ru on itself. The slab was cut from the crystal at rev-vdW-DF2's lattice (a = 2.711, c = 4.276 Å), and is 7.2 Å thick, with its lowest 50% of atoms held. It has narrow (0001) terraces, between steps of both close-packed sorts. In rev-vdW-DF2's tests of this slab with Cl, CO and an adatom, a finer k-mesh than the energies' moved an energy of adsorption by up to 0.01 eV (0.6%), a wider cell (where the site was the same) by 0.01 eV (0.6%), and more held layers by 0.13 eV (7.0%), where the percentages are of those energies' mean size.", "method": "Plane-wave PAW DFT in our DFT code. rev-vdW-DF2 made the structures and vibrations, from starts that learned potentials proposed, and r²SCAN+rVV10, optB88-vdW and RPBE are single points on those structures. optB88-vdW is close kin to rev-vdW-DF2, so their agreement shows little, and RPBE has no dispersion, so it binds large fragments too weakly. A star marks what is adsorbed. Each fragment is alone in its cell on a clean face, where a film that grows is crowded and rough. Energies are electronic, with no zero-point energy unless they say so. The slab is Ru80, with its lowest 40 atoms held, in a cell of 1.35 nm² by 25 Å, with a dipole correction. Its k-mesh is 2×2 shifted for structures and 3×3 for energies, which are extrapolated from a Gaussian smearing of 0.2 eV. Each energy had a search for lower electronic states. rev-vdW-DF2's also tested for a magnet, and the other methods have spin only where it found one. Wavenumbers are with the slab held still, so by the reduced mass the stretch of a bond to one of its atoms is too low, by up to about half where that atom is much the lighter. Reactants and products are each at their lowest found, and apart, from runs that aren't among those timed here. Atoms count as bonded within 1.22 times the sum of their covalent radii plus 0.1 Å, and hollows of different stacking aren't told apart.", "search": "The learned potential PET-MAD began 18 scans and 40 guesses with the bonds half made, and refined the lowest, which it also tried at 24 other places. Another learned potential climbed from 32 copies of the lowest tops. DFT tried 3 of the lowest paths, and a lower one may exist. Moves between sites and conformers are taken to be faster than the step. One calculator jumped between all these structures, which is the likely cause of any warning on its trajectory's energy.", "known_errors": ["Against 15 barriers of small molecules on Ru, Rh, Ir and NiAl, derived from measurements (three are those of functionals that match molecular beams, one of them RPBE), the mean absolute error was 0.41 eV (46% of the mean size) in rev-vdW-DF2, 0.50 (55%) in r²SCAN+rVV10, 0.35 (39%) in optB88-vdW and 0.16 (18%) in RPBE. On average rev-vdW-DF2 put the 7 from the gas 0.56 eV (77%) too low, the 5 splittings on the surface 0.29 eV (31%) too low and the 3 recombinations 0.28 eV (22%) too high. In rev-vdW-DF2, 29 differences between them of over 0.2 eV (0.87 on average) were 58% off, and 86% had the right sign. So rev-vdW-DF2 missed our pass mark (0.2 eV and 25%, with differences under 50% off and 85% right in sign). RPBE met it. Trends between faces are barely tested. No measured case had a halogen, a precursor or a large ligand, or was on Mo or a silicide.", "In all 26 whole reactions that were checked against tabulated enthalpies (of metal halides, carbonyls and RuO₄), all four methods put the way from the gaseous precursor to the film too far uphill, by a mean 1.6 to 1.9 eV a molecule (47% to 57% of the mean size). Their spread doesn't show this error, and how it's shared among the steps is unknown.", "A random 162 steps were searched again on PET-MAD alone, about three times as hard and from another seed. In rev-vdW-DF2 its top was over 0.1 eV lower (about 14% of a typical barrier) in 24, and that much higher in 11. Only 10 of the lower ones were converged saddles that lead to the products, and those were at most 0.5 eV lower.", "As a test of the program alone, VASP made r²SCAN+rVV10 single points on the same structures for 1099 steps of smaller fragments without spin. Its barriers differed from our DFT code's by a mean 0.004 eV (0.6% of their mean size), and by at most 0.03."], "outcome": "The top is a saddle that was converged on DFT's forces, with a negative curvature along its mode. DFT relaxations from its two sides gave the structures before and after it. Those could stop at 0.05 eV/Å, so either may be a shelf and no true minimum.", "top_above_the_reactants_eV": {"rev-vdW-DF2": 2.05, "r²SCAN+rVV10": 2.18, "optB88-vdW": 2.1, "RPBE": 2.23, "range": "0.18 eV, 8% of their mean size (0.13 eV without RPBE)"}, "reaction_energy_eV": {"rev-vdW-DF2": 0.53, "r²SCAN+rVV10": 0.52, "optB88-vdW": 0.57, "RPBE": 0.58, "range": "0.06 eV, 11% of their mean size (0.05 eV without RPBE)", "signs": "agree"}, "rates": {"about": "By transition-state theory, at kT/h over the highest in free energy of the top and the two sides, with no tunnelling, diffusion or count of equivalent paths. Where two fragments meet, a constant is per site, and is to be multiplied by both coverages. The adsorbate's atoms vibrate harmonically on a rigid slab, with imaginary modes and those under 50 cm⁻¹ raised to that, which understates the entropy of what is loosely bound.", "°C": [200, 300, 400], "forward": {"rev-vdW-DF2_zero_point_change_to_the_top_eV": -0.17, "rev-vdW-DF2_prefactor_over_the_top_at_300_°C_per_s": "4.9e+12", "log10_rate_constant_per_s": {"rev-vdW-DF2": [-7.4, -3.8, -1.3], "r²SCAN+rVV10": [-8.8, -5.0, -2.3], "optB88-vdW": [-7.9, -4.3, -1.7], "RPBE": [-9.3, -5.4, -2.6], "range": [1.9, 1.6, 1.3], "range_without_RPBE": [1.4, 1.2, 1.0]}}, "backward": {"rev-vdW-DF2_zero_point_change_to_the_top_eV": -0.14, "rev-vdW-DF2_prefactor_over_the_top_at_300_°C_per_s": "4.4e+12", "log10_rate_constant_per_s": {"rev-vdW-DF2": [-2.1, 0.5, 2.4], "r²SCAN+rVV10": [-3.6, -0.8, 1.2], "optB88-vdW": [-2.2, 0.4, 2.3], "RPBE": [-3.4, -0.6, 1.4], "range": [1.5, 1.3, 1.2], "range_without_RPBE": [1.5, 1.3, 1.2]}}}, "in_rev-vdW-DF2": {"apart": {"Ru(CH2CHCHCH2)*": "Ru to 5 Ru; C to 2 Ru (×2); C to 1 Ru (×2)", "O*": "O to 2 Ru", "Ru(CH2CHCCH2)*": "Ru to 5 Ru; C to 1 Ru (×2); C to 3 Ru", "OH*": "O to 2 Ru"}, "along_the_path": {"before": {"eV_against_the_top_on_the_structures_mesh": -1.15, "parting_C5–H6_Å": 1.1, "forming_H6–O12_Å": 2.76, "bonded": "Ru to 5 Ru; C to 1 Ru; O to 2 Ru"}, "top": {"eV_against_the_top_on_the_structures_mesh": 0.0, "parting_C5–H6_Å": 1.39, "forming_H6–O12_Å": 1.29, "bonded": "Ru to 5 Ru; C to 1 Ru (×2); O to 2 Ru"}, "after": {"eV_against_the_top_on_the_structures_mesh": -0.69, "parting_C5–H6_Å": 2.48, "forming_H6–O12_Å": 0.98, "bonded": "Ru to 5 Ru; C to 1 Ru (×2); O to 2 Ru"}}, "at_the_top": {"bonds_to_the_slab_Å": {"Ru1–Ru(s)": [2.48, 2.52, 2.58, 2.59, 2.69], "C2–Ru(s)": [2.16], "C5–Ru(s)": [2.22], "O12–Ru(s)": [1.98, 2.02]}, "own_bonds_Å": {"Ru1–C5": 2.25, "C2–C5": 1.5, "C5–H6": 1.39, "Ru1–C7": 2.18, "C5–C7": 1.45, "Ru1–C9": 2.24, "C7–C9": 1.41}, "bader_charge_e": -0.96, "bader_charges_e": {"Ru1": 0.21, "C2": -0.19, "C5": -0.37, "C7": -0.1, "C9": -0.15, "O12": -0.91}, "work_function_eV": {"clean": 4.87, "with_it": 4.69}, "d_band_centre_of_the_bonded_atoms_when_clean_eV": -1.44, "largest_move_of_a_slab_atom_Å": 0.15, "wavenumbers_cm-1": "1510i 88 112 129 144 156 184 252 301 320 342 383 448 459 513 531 543 656 841 863 900 967 982 1039 1070 1165 1205 1246 1351 1363 1447 2827 2944 3002 3004 3119", "structure_Å": "Ru1 0.00 0.00 0.62; C2 -1.98 -2.46 1.38; H3 -2.84 -2.83 1.97; H4 -1.07 -2.99 1.71; C5 -1.87 -0.96 1.42; H6 -3.18 -0.50 1.49; C7 -1.10 -0.32 2.47; H8 -0.64 -0.98 3.22; C9 -0.75 1.04 2.46; H10 -1.38 1.78 1.95; H11 -0.08 1.43 3.22; O12 -4.47 -0.47 1.47; Ru(s) -0.05 -1.46 -1.53; Ru(s) -0.35 1.37 -1.47; Ru(s) -2.38 -0.27 -0.62; Ru(s) 2.09 -1.11 -0.12; Ru(s) 1.89 1.59 -0.13; Ru(s) -2.17 -2.97 -0.71; Ru(s) -4.47 -1.88 0.02; Ru(s) -4.66 0.91 0.07"}}, "run_times": ["a search for a fragment's poses with the learned potential PET-MAD (91 atoms): 850 s on 16 vCPUs (AMD EPYC).", "a search for a step's saddles with the learned potential PET-MAD (92 atoms): 748 s on 16 vCPUs (Intel Xeon).", "rev-vdW-DF2 search for a saddle and its ends in our DFT code, with the learned potential PET-MAD choosing the steps, 2 runs (92 atoms): 972 to 2,277 s each on 16 vCPUs (AMD EPYC, Intel Xeon).", "rev-vdW-DF2 relaxation of a slab in our DFT code (80 atoms): 45 s on 16 vCPUs (AMD EPYC).", "rev-vdW-DF2 single point on a slab in our DFT code, with a search for lower electronic states, 3 runs (80 to 92 atoms): 31 to 413 s each on 16 vCPUs (AMD EPYC).", "r²SCAN+rVV10 single point on a slab in our DFT code, with a search for lower electronic states, 2 runs (80 to 92 atoms): 170 to 781 s each on 16 vCPUs (AMD EPYC, Intel Xeon).", "optB88-vdW single point on a slab in our DFT code, with a search for lower electronic states, 2 runs (80 to 92 atoms): 45 to 88 s each on 16 vCPUs (AMD EPYC).", "RPBE single point on a slab in our DFT code, with a search for lower electronic states, 2 runs (80 to 92 atoms): 39 to 64 s each on 16 vCPUs (AMD EPYC).", "searches for saddles and their ends with a learned potential, and not DFT (92 atoms): 29 s on one shared H100.", "rev-vdW-DF2 force constants of an adsorbate by finite differences in our DFT code, 2 runs (92 atoms): 813 to 2,029 s each on 16 vCPUs (AMD EPYC, Intel Xeon)."]}